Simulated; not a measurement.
{"material": "amorphous Al₃O₃N", "defect": "interstitial F", "method": "These results are calculated by density functional theory, in the hybrid HSE06 unless a key names another functional. The film is modelled by 6 periodic cells, with no surface, which were chosen from 12 for a low energy and a wide gap. First the learned potential PET-MAD-S 1.6 quenched them from the melt at about 60 K/ps, with springs to keep hot anions from pairing. r²SCAN then aged each by keeping whichever of over 100 local disturbances lowered it, and r²SCAN+rVV10 relaxed it to zero stress. Plain r²SCAN then relaxed its atoms once more. Each site is a random hollow of a cell. The film only relaxes about the defect, and isn't melted or annealed with it, so an impurity that was there during growth may be bonded otherwise. The search can move the defect by a bond or more, and to another place at each charge. Our plane-wave PAW DFT code relaxed each charge at fixed volume and spin, first in r²SCAN (500 eV) from distorted starts and from the neighbouring charges' structures, and then in HSE06 (450 eV) from the best of those, at the k-point (¼, ¼, ¼), with Γ too for the band edges. Spin–orbit coupling and zero-point motion are left out. Charged cells have Kumagai and Oba's correction, and vertical levels that of Gake et al., both in our own code, with the film's dielectric constants from perturbation theory in r²SCAN, at Γ in one to three of its cells.", "known_error": "In our tests, mostly on vacancies, H and main-group guests in oxides and nitrides, a site's thermodynamic level in HSE06 moved by 0.05 eV in VASP at the same structures (root mean square), by 0.2 in a cell four times as large, and by 0.2 with 60% more starts, which moved a mean of six sites by 0.1. Most hardly moved, and a few by 1 eV or more. Those starts moved HSE06's vertical levels by 0.4 eV, and formation energies in both HSE06 and r²SCAN by 0.2, apart from two sites in Si₃N₄. Where we compared them, HSE06's gaps of such cells lay from about 1.5 eV under measured ones (SiO₂ and AlN) to about 1 over (Nb₂O₅), so whether a level near an edge is in a real film's gap isn't settled.", "check_against_measurements": "We found no measured level of an identified defect in an amorphous nitride. In HSE06, eleven vertical levels in amorphous oxides were 0.9 eV from measured absorption, photoemission and detrapping energies (root mean square), which misses our bar of 0.6, though an absorption also has the attraction that these leave out. The error in a change was 1.2 eV, against 2.1 for predicting none. HSE06's thermodynamic levels in two silicate glasses failed against redox potentials in melts: under 80% of pairs were in order, and changes were worse than predicting none. A melt compensates each charge and these cells don't, and the errors follow the defect's charge, by about 1 eV for each unit.", "definitions": "A level is the Fermi level at which two relaxed charges are equal in energy, whatever barrier lies between them. A vertical level keeps the atoms of its first charge, and has no attraction between electron and hole. Each method's edges are its own highest filled and lowest empty levels of the same cell with nothing added. They can be tail states, and they and the film's own traps can lie on the miscoordinated atoms that a fast quench leaves. U is the level at which a charge gains an electron less that at which it loses one. It is given only at sites where every carrier is on or beside the defect, so its mean needn't be the difference of the mean levels. A carrier counts as spread if under about half of it lies in a sphere of 15 atoms' volume. So small a cell can't hold a shallow, hydrogen-like state. A state with no unpaired electron is spin-restricted. Each method has its own state of each charge, which is the lowest that it found, except that one with a spread carrier has to be 0.7 eV lower to count, and one with a carrier trapped elsewhere 0.5 eV. Charges that weren't tried can be lower, as the film itself can trap further carriers. A bond is any contact within 0.45 Å of the covalent radii's sum that no third atom bridges at over 80°. Formation energies have the Fermi level at the method's own valence edge, and exchange atoms with F₂ molecules. They leave out what the glass itself gained, where undoing the defect shows a gain. An atom's spin or share is that in its Voronoi cell.", "charges_tried": ["0", "−1"], "site": "1 of 6", "place_angstrom": [8.61, 2.72, 4.45], "the_host_cells_atoms_by_number_of_bonds_in_r2scan": {"Al": {"4": 28, "5": 18, "6": 2}, "N": {"4": 16}, "O": {"3": 42, "4": 6}}, "structure_before_relaxing_made_from_the_r2scan_host": {"lattice_angstrom": [[10.774, 0.157, -0.122], [0.156, 10.521, -0.106], [-0.125, -0.107, 10.393]], "positions_angstrom": {"Al1": [5.99, 8.97, 6.45], "Al2": [10.01, 6.45, 3.83], "Al3": [9.03, 1.43, 5.79], "Al4": [8.91, 4.78, 9.29], "Al5": [5.64, 1.36, 5.29], "Al6": [7.68, 0.82, 0.96], "Al7": [2.91, 2.69, 2.61], "Al8": [1.27, 5.14, 8.08], "Al9": [4.89, 2.21, 9.53], "Al10": [9.44, 9.03, 2.05], "Al11": [3.37, 8.53, 4.75], "Al12": [6.07, 7.65, 3.89], "Al13": [5.68, 3.26, 1.41], "Al14": [7.52, 6.14, 5.97], "Al15": [10.36, 1.23, 1.78], "Al16": [0.39, 3.53, 4.42], "Al17": [7.42, 10.26, 3.69], "Al18": [6.94, 5.5, 3.08], "Al19": [7.24, 8.26, 1.04], "Al20": [1.81, 1.63, 10.02], "Al21": [9.11, 9.63, 8.13], "Al22": [4.69, 8.65, 9.72], "Al23": [5.06, 0.33, 1.96], "Al24": [8.85, 3.89, 2.1], "Al25": [1.78, 0.96, 4.71], "Al26": [5.54, 5.31, 9.24], "Al27": [4.84, 6.03, 6.11], "Al28": [10.25, 7.15, 7.22], "Al29": [6.33, 3.28, 6.9], "Al30": [2.38, 6.76, 10.2], "Al31": [2.74, 8.06, 7.6], "Al32": [7.39, 7.44, 8.73], "Al33": [1.24, 9.18, -0.06], "Al34": [1.91, 7.12, 2.56], "Al35": [1.87, 6.08, 5.5], "Al36": [10.3, 6.59, 0.78], "Al37": [6.49, 0.01, 8.87], "Al38": [3.19, 3.37, 5.77], "Al39": [1.0, 2.23, 6.86], "Al40": [0.38, 3.56, 1.07], "Al41": [0.56, 10.11, 7.22], "Al42": [9.68, 1.63, 9.02], "Al43": [9.36, 4.03, 6.96], "Al44": [2.33, 10.33, 2.22], "Al45": [8.98, 8.81, 5.14], "Al46": [3.57, 0.42, 7.5], "Al47": [3.39, 4.56, 0.68], "Al48": [4.64, 7.42, 1.71], "N49": [1.4, 6.79, 7.15], "N50": [10.15, 3.0, 5.73], "N51": [7.06, 8.84, 4.82], "N52": [2.11, 2.83, 4.29], "N53": [2.14, 3.19, 0.93], "N54": [9.74, 4.83, 0.56], "N55": [3.16, 6.29, 1.48], "N56": [6.66, 8.75, 9.76], "N57": [10.15, 5.36, 7.97], "N58": [4.9, 3.92, 10.24], "N59": [5.91, 1.47, 0.71], "N60": [2.81, 8.33, 9.42], "N61": [6.42, 7.02, 2.15], "N62": [4.21, 7.85, 6.32], "N63": [7.74, 9.84, 1.96], "N64": [6.2, 5.98, 4.72], "O65": [4.31, 3.71, 2.37], "O66": [7.42, 9.76, 7.37], "O67": [1.89, 8.7, 1.81], "O68": [4.75, -0.51, 8.6], "O69": [4.79, 9.22, 1.15], "O70": [10.84, 9.83, 8.81], "O71": [1.8, 3.84, 6.99], "O72": [7.35, 5.7, 9.3], "O73": [8.72, 5.33, 3.31], "O74": [2.31, 5.14, 9.49], "O75": [9.72, 8.23, 3.62], "O76": [10.38, 10.09, 1.11], "O77": [4.94, 2.91, 5.73], "O78": [0.61, 7.18, 10.34], "O79": [9.13, 6.86, 5.64], "O80": [7.71, 4.49, 6.58], "O81": [4.86, 6.79, 9.92], "O82": [5.05, 10.56, 6.09], "O83": [8.79, 0.1, 4.65], "O84": [4.45, 8.07, 3.44], "O85": [2.8, 10.04, 4.12], "O86": [5.85, 0.78, 3.61], "O87": [10.16, 8.96, 6.5], "O88": [1.85, 0.24, 0.53], "O89": [3.33, 1.58, 9.03], "O90": [7.06, 4.02, 2.12], "O91": [2.33, 9.75, 7.17], "O92": [3.51, 1.04, 2.34], "O93": [2.07, 7.37, 4.32], "O94": [0.46, 5.27, 4.8], "O95": [2.72, 1.62, 6.4], "O96": [0.7, 1.71, 8.53], "O97": [9.4, 0.74, 7.43], "O98": [7.26, 1.95, 5.84], "O99": [10.54, 3.45, 2.64], "O100": [5.31, 4.86, 7.5], "O101": [0.86, 0.83, 3.06], "O102": [0.33, 6.33, 2.46], "O103": [8.96, 7.67, 1.02], "O104": [6.68, 7.24, 7.11], "O105": [3.39, 5.18, 5.51], "O106": [10.62, 2.14, 0.23], "O107": [0.5, 0.65, 5.9], "O108": [8.19, 0.52, 9.65], "O109": [8.87, 3.16, 8.53], "O110": [6.04, 1.97, 8.24], "O111": [8.69, 1.96, 1.89], "O112": [9.06, 7.84, 8.43], "F113": [8.61, 2.72, 4.45]}}, "gap_in_hse06_ev": 4.67, "gap_in_r2scan_ev": 3.72, "levels": [{"charges": "0/−1", "above_valence_edge_in_hse06_ev": 1.64, "below_conduction_edge_in_hse06_ev": 3.03, "above_valence_edge_in_r2scan_ev": 1.0, "notes_on_hse06": ["Here a carrier lies mainly on the film's atoms beyond the defect's first neighbours at charge 0, in a trap that the film has anyway or that the defect made."]}], "states_in_hse06": [{"charge": "0", "unpaired_electrons": 1, "carriers": "some trapped elsewhere in the film", "lowest_of_the_charges_tried_at_fermi_levels": "below 1.64 eV", "formation_energy_in_hse06_ev": -2.59, "formation_energy_in_r2scan_ev": -2.93, "bonds_of_the_added_F": "Al at 1.75, Al at 2.03 Å", "atoms_with_most_spin": [{"atom": "N56", "spin": 0.72, "from_the_added_atom_angstrom": 6.9, "bonds": "Al at 1.80, Al at 1.84, Al at 1.90 Å"}, {"atom": "O81", "spin": 0.21, "from_the_added_atom_angstrom": 7.0, "bonds": "Al at 1.79, Al at 2.02, Al at 2.12 Å"}], "other_minima": [{"uncorrected_energy_over_this_in_hse06_ev": 0.12, "unpaired_electrons": 1}], "unpaired_electrons_tried_in_either_method": [1], "starts": {"HSE06": 2, "r²SCAN": 15}, "largest_force_ev_per_angstrom": 0.027, "relaxed_positions_of_atoms_that_moved_over_0.15_angstrom": {"Al1": [6.06, 8.79, 6.4], "Al9": [4.83, 2.14, 9.67], "Al14": [7.57, 6.06, 5.84], "Al21": [9.02, 9.7, 8.27], "Al22": [4.7, 8.84, 9.71], "Al24": [8.67, 3.4, 2.73], "Al29": [6.22, 3.43, 6.92], "Al32": [7.46, 7.26, 8.62], "Al37": [6.28, 0.6, 7.72], "Al40": [0.27, 3.57, 1.18], "Al46": [3.45, 0.47, 7.67], "N54": [9.9, 4.92, 0.46], "N56": [6.53, 8.33, 9.73], "O68": [4.84, -0.24, 8.71], "O73": [8.7, 5.25, 3.45], "O81": [4.93, 6.77, 10.08], "O82": [5.2, 10.67, 6.26], "O89": [3.23, 1.62, 9.14], "O98": [7.11, 1.69, 6.24], "O110": [5.89, 2.24, 8.27], "O111": [8.72, 1.76, 1.86], "F113": [8.21, 2.61, 4.21]}}, {"charge": "−1", "unpaired_electrons": 0, "lowest_of_the_charges_tried_at_fermi_levels": "above 1.64 eV", "formation_energy_in_hse06_ev": -0.95, "formation_energy_in_r2scan_ev": -1.93, "correction_included_in_hse06_ev": 0.12, "bonds_of_the_added_F": "Al at 1.74, Al at 2.03 Å", "unpaired_electrons_tried_in_either_method": [0], "starts": {"HSE06": 1, "r²SCAN": 12}, "largest_force_ev_per_angstrom": 0.02, "relaxed_positions_of_atoms_that_moved_over_0.15_angstrom": {"Al3": [8.96, 1.55, 5.68], "Al15": [10.43, 1.14, 1.67], "Al24": [8.74, 3.51, 2.61], "N54": [9.86, 4.91, 0.47], "O98": [7.18, 1.87, 6.03], "O111": [8.76, 1.83, 1.78], "F113": [8.39, 2.67, 4.09]}}]}